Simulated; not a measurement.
{"formula": "NiCo4S8", "space_group": "F-43m", "property": "Bader charges", "method": {"name": "r²SCAN, with Bader's analysis of the density", "program": "our DFT code", "known_error": "In our tests on over 100 crystals, our DFT code's and VASP's mean charges of an element differed by 0.01 e in the median, and by about 0.3 e at most, in perchlorates, where our DFT code's match a calculation with all the electrons."}, "notes": ["Sites are numbered by element in the order of the structure's list, and are given only where an element's atoms differ by 0.05 e or more.", "A Bader charge is not an oxidation state: in a salt it's usually smaller, and in an alloy it also counts how the atoms share the space.", "Our own script averages the atoms' charges, and gives any maximum of the density on a bond between two like atoms of a non-metal or metalloid to those atoms.", "Electrons between the atoms, as in an electride, count as an atom's unless the density has a maximum there.", "The remaining notes are on the crystal's structure and ground state.", "Without a U, r²SCAN can turn an insulating sulfide or selenide with moments into a metal, as r²SCAN did GaV₄S₈ in our tests, though most such metals had no gap in HSE06 either."], "caution": "The crystal's structure or ground state is in some doubt; see the notes after the results.", "structure": {"cell": {"a": 9.316}, "sites": [["Ni", "4a", 0, 0, 0], ["Co", "16e", 0.3782, 0.3782, 0.3782], ["S", "16e", 0.134, 0.134, 0.134], ["S", "16e", 0.6146, 0.6146, 0.6146]], "relaxed_in": "r²SCAN", "starting_structure": "a calculated one from the Alexandria database"}, "values": {"mean_charges_e": {"Ni": 0.61, "Co": 0.76, "S": -0.46}, "charges_of_unlike_sites_e": {"S1": -0.52, "S2": -0.4}, "mean_basin_volumes_Å3": {"Ni": 12.5, "Co": 8.9, "S": 19.2}}, "ground_state": {"method": "r²SCAN", "program": "our DFT code", "energy_above_hull_meV_per_atom": 52, "magnetic_order": "antiferromagnetic", "kind_of_order_is_decided_in_this_method": false}, "notes_on_the_results": {"notes": ["The remaining notes are on the crystal's structure and ground state.", "The magnetic order is undecided, since the lowest states are too close to rank with confidence. Only some starts reach its moments, and DFT often gives such a metal moments that the real one lacks, so this one's may not be real."]}, "run_times": {"this_property": ["Our DFT code, r²SCAN single point with Bader charges (26 atoms, 256 k-points, spin-polarised): 2.2 min on 16 vCPUs (AMD EPYC)."]}}